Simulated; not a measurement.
{"formula": "HoH3", "space_group": "P-3c1", "property": "Raman spectrum", "method": {"name": "harmonic modes at Γ, from force constants by perturbation theory in r²SCAN", "program": "Our DFT code, with our own scripts for the modes and their symmetries", "known_error": "In our tests on 8 metals, half of 23 measured Raman lines were met within 2.1%, but three were 13 to 15% off; none of those crystals had an imaginary mode at Γ."}, "notes": ["Only a few kinds of bond are examined in naming a mode's motion, so it may also stretch others.", "The lines' areas aren't calculated.", "The k-points can move a metal's low modes far: in our tests a denser mesh raised one by half in one metal, and made a large imaginary one real in another.", "Our tests of these vibrations against measurement had no crystal with a partly filled 4f shell in the core.", "The remaining notes are on the crystal's structure and ground state.", "Ho is calculated as trivalent, with its 4f electrons held in the core, so their moment and levels are left out. Its PAW file is pslibrary's, regenerated with an added f projector that was set by agreement with VASP."], "caution": "Some of these results are doubtful; see the notes after them.", "structure": {"cell": {"a": 6.264, "c": 6.54}, "sites": [["Ho", "6f", 0.3373, 0, 0.25], ["H", "2a", 0, 0, 0.25], ["H", "4d", "1/3", "2/3", 0.1877], ["H", "12g", 0.0317, 0.3526, 0.9092]], "relaxed_in": "r²SCAN", "starting_structure": "a measured one, of the deuterated compound, from the Crystallography Open Database"}, "values": {"lines_allowed_by_symmetry": 17, "strongest_line_cm-1": null, "strongest_line_percent_of_area": null, "strongest_line_efficiency_1e-9_per_cm_per_sr": null, "total_efficiency_1e-9_per_cm_per_sr": null, "lines": [{"frequency_cm-1": 77, "symmetry": "Eg", "kinetic_energy_and_motion": "Ho 99%"}, {"frequency_cm-1": 118, "symmetry": "Eg", "kinetic_energy_and_motion": "Ho 100%"}, {"frequency_cm-1": 142, "symmetry": "A1g", "kinetic_energy_and_motion": "Ho 99%"}, {"frequency_cm-1": 149, "symmetry": "Eg", "kinetic_energy_and_motion": "Ho 100%"}, {"frequency_cm-1": 588, "symmetry": "A1g", "kinetic_energy_and_motion": "H 99%"}, {"frequency_cm-1": 725, "symmetry": "Eg", "kinetic_energy_and_motion": "H 100%; stretches Ho–H"}, {"frequency_cm-1": 784, "symmetry": "Eg", "kinetic_energy_and_motion": "H 100%"}, {"frequency_cm-1": 806, "symmetry": "A1g", "kinetic_energy_and_motion": "H 100%"}, {"frequency_cm-1": 916, "symmetry": "Eg", "kinetic_energy_and_motion": "H 100%; stretches Ho–H"}, {"frequency_cm-1": 1022, "symmetry": "Eg", "kinetic_energy_and_motion": "H 100%; stretches Ho–H"}, {"frequency_cm-1": 1041, "symmetry": "A1g", "kinetic_energy_and_motion": "H 100%; stretches Ho–H"}, {"frequency_cm-1": 1102, "symmetry": "Eg", "kinetic_energy_and_motion": "H 100%; stretches Ho–H"}, {"frequency_cm-1": 1282, "symmetry": "Eg", "kinetic_energy_and_motion": "H 100%; stretches Ho–H"}, {"frequency_cm-1": 1325, "symmetry": "A1g", "kinetic_energy_and_motion": "H 100%; stretches Ho–H"}, {"frequency_cm-1": 1341, "symmetry": "Eg", "kinetic_energy_and_motion": "H 100%; stretches Ho–H"}, {"frequency_cm-1": 1362, "symmetry": "Eg", "kinetic_energy_and_motion": "H 100%; stretches Ho–H"}, {"frequency_cm-1": 1412, "symmetry": "Eg", "kinetic_energy_and_motion": "H 100%; stretches Ho–H"}], "optical_modes_by_where_symmetry_allows_them": {"Raman": "5A1g + 12Eg", "infrared": "6A2u + 11Eu", "neither Raman nor infrared": "5A1u + 7A2g"}}, "ground_state": {"method": "r²SCAN", "program": "our DFT code", "energy_above_hull_meV_per_atom": 0, "magnetic_order_without_4f_moments": "none"}, "notes_on_the_results": {"notes": ["In r²SCAN the crystal has no gap, so any laser would be in resonance.", "An imaginary frequency means that in r²SCAN the crystal would distort along that vibration. Moving the atoms along the vibration at 300i cm⁻¹ would lower the space group to P321.", "An imaginary mode, A1u at 300i cm⁻¹, isn't Raman-active, and so isn't among the lines.", "Its harmonic spectrum, by frozen waves, has a mode of 255i cm⁻¹ at Γ, so the crystal may distort at 0 K, and all of this is for the undistorted structure.", "The remaining notes are on the crystal's structure and ground state.", "The ground state's bands, in r²SCAN, touch or overlap only slightly, and that functional can close a real gap."]}, "run_times": {"this_property": ["Our DFT code, r²SCAN DFPT Γ-point phonons with their ground state (24 atoms, 486 k-points): 19 min on 16 vCPUs (Intel Xeon)."]}}